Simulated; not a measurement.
{"formula": "Ti2Ni2PdPtAl2", "space_group": "P-4m2", "property": "optical response and colour of a metal", "method": {"name": "r²SCAN", "program": "dft", "known_error": "In our tests on 21 metals, its reflectance near 633 nm missed the measured one by 4 percentage points in the median, but by 19 to 28 in copper, TiN and AuAl₂, and in an earlier test by 38 in VN."}, "notes": ["The spectrum is that of independent particles, without local fields or spin–orbit coupling. The free electrons' damping isn't calculated, but taken as 0.1 eV. The transitions between bands are smeared by 0.1 eV, and their lifetimes, which would smooth peaks and dips, are left out.", "A reflectance is a flat surface's at normal incidence, and the colour is that of its mirror reflection in daylight. They and ε are means over polarisations. The film is free-standing and has that mean ε, and the sunlight is AM1.5G. The sphere is far smaller than the wavelength, and a value for a range is a mean over photon energy. The dip is the lowest clear local minimum from 390 to 750 nm, and its place is only rough.", "The lowest plasmon is taken as the first energy at which ε₁ rises through zero with an ε₂ under 2, or under 5 if that zero is sharp. The strongest peak of energy loss can lie far higher. Over 8 eV ε₁ often grazes zero, so the plasmon can be many eV wide, and another zero could have counted. Its energy hasn't been tested against measurement."], "structure": {"cell": {"a": 4.288, "c": 6.031}, "sites": [["Ti", "2g", 0, 0.5, 0.2509], ["Ni", "1a", 0, 0, 0], ["Ni", "1c", 0.5, 0.5, 0.5], ["Pd", "1b", 0.5, 0.5, 0], ["Pt", "1d", 0, 0, 0.5], ["Al", "2g", 0, 0.5, 0.7521]], "relaxed_in": "r²SCAN", "starting_structure": "a calculated one from the Open Quantum Materials Database"}, "values": {"unscreened_plasma_energy_of_free_electrons_eV": 4.04, "polarisation_of_plasmon_and_onset": "none, as they are those of the mean ε", "lowest_plasmon_eV": 15.77, "interband_onset_eV": null, "reflectance_percent": {"450 nm": 47, "550 nm": 47, "633 nm": 42, "650 nm": 42}, "permittivity_at_633_nm": {"ε1": 7.8, "ε2": 14}, "dip_in_reflectance": {"wavelength_nm": 650, "reflectance_percent": 42}, "interband_ε2": {"0.5 eV": 52, "0.75 eV": 40, "1 eV": 23, "1.25 eV": 14, "1.5 eV": 18, "2 eV": 14, "3 eV": 18, "5 eV": 8.1}, "colour_CIELAB": {"L*": 74, "a*": -2, "b*": -2, "C*": 2}, "sunlight_absorbed_by_an_opaque_piece_percent": 47, "daylight_through_a_10_nm_film_percent": 26, "width_of_hyperbolic_range_eV": 0.0, "absorption_of_a_small_sphere_in_water_um2_per_um3": {"400 to 700 nm": 12, "700 to 1350 nm": 7.5}, "mean_interband_ε2_from_800_to_2500_nm": 28}, "ground_state": {"method": "r²SCAN", "program": "dft", "energy_above_hull_meV_per_atom": 50, "magnetic_order": "none"}, "notes_on_the_results": {"notes": ["The mean ε₁ first rises through zero at 1.29 eV, but with an ε₂ of 15 that is too damped to count as a plasmon. The lowest zero that is sharp, or has little loss, is the plasmon at 15.77 eV.", "Up to 8 eV, the mean ε₂ of the transitions between bands has local peaks of 18 at 2.9 eV and 11 at 5.5 eV. It is already over 1 at 0.3 eV, the lowest energy that is looked at, so no onset is given. A clear window, in which it stays under 1 just above the plasmon, is looked for only where the plasmon lies under 5 eV.", "Between 0.5 and 5 eV, a small sphere of it in water absorbs with its most prominent peak at 4.52 eV, where its cross-section for each volume is 59 μm² per μm³ and ε is −1.1 + 7.3i. The sphere's plasmon needs ε₁ near −3.5 and a small ε₂.", "From 5.52 eV to 5.57 eV, ε₁ is negative for one polarisation and positive for another. But to count as hyperbolic it has to be larger in size than ε₂ in both, and no such range is 0.05 eV wide. Within that stretch it comes nearest at 5.55 eV, where ε is −0.19 + 11i across c and 0.21 + 11i along c."]}, "run_times": {"this_property": ["r²SCAN single point with independent-particle optics (8 atoms, 490 k-points, 245-point k-mesh for the optics, 118 bands, k·p interpolation between the k-points): 70 s on 4 vCPUs (AMD EPYC)."]}}